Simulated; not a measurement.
{"formula": "C7H12Li2O11S", "space_group": "P-1", "property": "refractive index and optical absorption", "method": {"name": "r²SCAN+rVV10 by independent particles, moved to HSE06's gap, without excitons, local fields, phonons or spin–orbit coupling", "program": "dft", "known_error": "In our tests on 54 crystals with direct gaps over 1.2 eV, it missed the refractive index measured below the gap by 3% on average, while Abbe numbers were about a quarter too high, and absorption near the edge was often only half the measured."}, "notes": ["Local fields would lower the index and the absorption most for light polarised perpendicular to its chains.", "The onsets share the error of HSE06's gap. In our tests on 150 semiconductors to which it gave 1 to 4 eV, HSE06 missed the measured gap by 0.3 eV on average, and was up to about 1 eV too narrow in ionic ones.", "Coordinates of k are in the reciprocal axes of the conventional cell.", "The remaining notes are on the crystal's structure and ground state.", "The gap in r²SCAN+rVV10 is typically 20 to 30% too narrow, by our tests."], "caution": "Some of these results are doubtful; see the notes after them.", "structure": {"cell": {"a": 7.455, "b": 7.765, "c": 11.476, "alpha": 100.93, "beta": 92.53, "gamma": 116.62}, "sites": [["Li", "2i", 0.0277, 0.4724, 0.1964], ["Li", "2i", 0.0408, 0.9047, 0.8504], ["H", "2i", 0.0873, 0.267, -0.0122], ["H", "2i", 0.1226, 0.4275, 0.6051], ["H", "2i", 0.2249, 0.6428, 0.9965], ["H", "2i", 0.2762, 0.3861, 0.0902], ["H", "2i", 0.2601, 0.0678, 0.7019], ["H", "2i", 0.3085, 0.5583, 0.8902], ["H", "2i", 0.3583, 0.0908, 1.0111], ["H", "2i", 0.407, 0.0066, 0.89], ["H", "2i", 0.36, 0.5626, 0.4131], ["H", "2i", 0.4328, 0.3262, 0.8874], ["H", "2i", 0.4945, 0.2568, 0.3888], ["H", "2i", 0.4829, 0.419, 0.7771], ["C", "2i", 0.0316, 0.2982, 0.4087], ["C", "2i", 0.1057, 0.8169, 0.4097], ["C", "2i", 0.1131, 0.8555, 0.5351], ["C", "2i", 0.248, 0.963, 0.3599], ["C", "2i", 0.2561, 0.0385, 0.6055], ["C", "2i", 0.3892, 0.1457, 0.4307], ["C", "2i", 0.3918, 0.1847, 0.5547], ["O", "2i", 0.0086, 0.2762, 0.2968], ["O", "2i", 0.0338, 0.3554, 0.6623], ["O", "2i", 0.0434, 0.8994, 0.1548], ["O", "2i", 0.1276, 0.3028, 0.0744], ["O", "2i", 0.1761, 0.4506, 0.4789], ["O", "2i", 0.2391, 0.7231, 0.1656], ["O", "2i", 0.219, 0.6178, 0.91], ["O", "2i", 0.3275, 0.0701, 0.9245], ["O", "2i", 0.4119, 0.0762, 0.1736], ["O", "2i", 0.4715, 0.4503, 0.8627], ["O", "2i", 0.4784, 0.6373, 0.3724], ["S", "2i", 0.2368, 0.9133, 0.2032]], "relaxed_in": "r²SCAN+rVV10", "starting_structure": "a measured one from the Crystallography Open Database"}, "values": {"refractive_index_at_long_wavelengths": 1.69, "electronic_permittivity": 2.86, "refractive_index_at_589_nm": 1.73, "refractive_index_at_589_nm_by_polarisation": {"at 26° from a": 1.52, "at 56° from b": 1.82, "at 19° from c": 1.84}, "birefringence_at_long_wavelengths": 0.272, "birefringence_at_589_nm": 0.325, "abbe_number": 20, "onset_of_direct_absorption_at_1_per_μm_eV": 3.77, "onset_above_band_gap_eV": 0.04, "onset_of_direct_absorption_at_10_per_μm_eV": 3.77, "direct_absorption_at_589_nm_per_μm": 0, "efficiency_of_an_ideal_solar_cell_0.5_μm_thick_by_direct_absorption_percent": 0.3}, "ground_state": {"method": "r²SCAN+rVV10", "program": "dft", "energy_above_hull_meV_per_atom": 97, "magnetic_order": "none"}, "notes_on_the_results": {"notes": ["Every transition is moved up by 0.82 eV, which makes the least direct gap 3.77 eV, as in HSE06. The band gap in HSE06 is 3.74 eV, and without phonons nothing is absorbed between the two.", "The transition across r²SCAN+rVV10's least direct gap, at a point near k = (−0.06, 0.33, 0.06), is weak: its Kane energy 2|p|²/m is 0.13 eV, as a mean over polarisations. The first transition at that point whose mean Kane energy is 1 eV or more lies 1.39 eV higher. But absorption is strong just above that gap, so the transition across the least direct gap doesn't describe the edge.", "Some polarisation reaches 1 per μm at 3.77 eV, but from 4.31 to 4.85 eV none does, and only at 5.68 eV do they all. The first polarisation lies at 21° from c and the last at 47° from a, 62° apart. In between, the strongest absorption falls back to 0.00 per μm, at 4.40 eV.", "Up to 11 eV, the mean ε₂, smoothed by 0.1 eV, has peaks of 1.9 at 3.9 eV, 2.5 at 5.2 eV, 3.4 at 6.5 eV and 1.2 at 9.0 eV.", "A weaker band lies below the main absorption, and the onset at 1 per μm may be either's.", "The remaining notes are on the crystal's structure and ground state.", "Its volume ends 6% smaller than in the measured structure from which it began. The calculation leaves out thermal and zero-point expansion."]}, "run_times": {"this_property": ["HSE06 single point with band energies (66 atoms, 18 k-points, bands at 8 k-points): 34 s on 32 vCPUs (AMD EPYC).", "r²SCAN+rVV10 single point with independent-particle optics (66 atoms, 40 k-points, 266 bands, k·p interpolation between the k-points): 57 s on 16 vCPUs (AMD EPYC).", "r²SCAN+rVV10 single point with independent-particle optics (66 atoms, 40 k-points, 1 k-point for the optics, 89 empty bands): 44 s on 16 vCPUs (AMD EPYC).", "Together these used 45 vCPU-minutes."]}}